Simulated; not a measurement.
{"formula": "Sr6Te3Se2S", "space_group": "C2/m", "property": "relaxed structure and formation energy", "method": {"name": "r²SCAN+rVV10", "program": "dft", "known_error": "On compounds with a large volume per atom in our tests, it missed measured formation enthalpies by 0.06 eV per atom and volumes by 1.7% on average. Its competing phases and elements may have used one too. Put on one zero, their energies agreed within 0.13 meV per atom in nine of ten, but about one magnetic run in fifty ended in another state."}, "notes": ["A learned potential took the relaxation's first steps, and DFT finished it. No distortion of lower symmetry was looked for, except any that an order of spins or orbitals brings, so the crystal may be unstable against one.", "The values with spin–orbit coupling rest on a further run, with no atom moved. All the others leave it out.", "The hull is built from a list of measured and predicted phases of these elements, in the same method. Most of those were relaxed by a learned potential and then loosely by DFT, which in a few left the potential's cell as it was.", "A label such as Sr1 counts that element's sites, in the structure's order.", "Our list of phases has no other structure of this formula, so none was compared.", "The gap in r²SCAN+rVV10 is typically 20 to 30% too narrow, by our tests.", "With spin–orbit coupling a gap in r²SCAN+rVV10 is usually too narrow, so it needn't be nearer the real one than the gap without."], "values": {"formation_energy_eV_per_atom": -2.204, "energy_above_hull_meV_per_atom": 27, "cohesive_energy_eV_per_atom": 4.51, "band_gap_eV": 2.07, "gap_is_direct": false, "least_direct_gap_eV": 2.24, "density_g_per_cm3": 4.61, "volume_Å3_per_atom": 33.01, "magnetic_order": "none", "formation_energy_with_spin_orbit_eV_per_atom": -2.199, "band_gap_with_spin_orbit_eV": 1.84, "least_direct_gap_with_spin_orbit_eV": 2.06, "dimensions_of_bonding": 3, "is_polar": false, "nearest_neighbours_Å": {"Sr–S": 3.09, "Sr–Se": 3.14, "Sr–Te": 3.27}, "neighbours": {"Sr1": "1 S at 3.09 Å, 2 Se at 3.14 Å and 3 Te (2 at 3.27 and 1 at 3.31 Å) [SrSSe₂Te₃ octahedron, angles 86 to 93°]", "Sr2": "3 Se (2 at 3.15 and 1 at 3.16 Å) and 3 Te (1 at 3.27 and 2 at 3.28 Å) [SrSe₃Te₃ octahedron]", "Sr3": "2 S at 3.11 Å, 1 Se at 3.14 Å and 3 Te (1 at 3.28 and 2 at 3.31 Å) [SrS₂SeTe₃ octahedron, angles 86 to 94°]", "Te1 and Te2": "6 Sr at 3.27 to 3.31 Å", "Se": "6 Sr (3 at 3.14, 2 at 3.15 and 1 at 3.16 Å)", "S": "6 Sr (2 at 3.09 and 4 at 3.11 Å)"}, "lowest_mixture_of_other_formulas": [{"formula": "SrTe", "space_group": "Fm-3m", "share_of_atoms": 0.5, "formation_energy_eV_per_atom": -2.04, "structure_is_from": "the Materials Project"}, {"formula": "SrSe", "space_group": "Fm-3m", "share_of_atoms": 0.333, "formation_energy_eV_per_atom": -2.388, "structure_is_from": "the Materials Project"}, {"formula": "SrS", "space_group": "Fm-3m", "share_of_atoms": 0.167, "formation_energy_eV_per_atom": -2.489, "structure_is_from": "the Materials Project"}], "energy_above_that_mixture_meV_per_atom": 27}, "structure": {"cell": {"a": 19.791, "b": 4.529, "c": 9.09, "beta": 103.54}, "sites": [["Sr", "4i", 0.1604, 0, 0.5901], ["Sr", "4i", 0.1699, 0, 0.0749], ["Sr", "4i", 0.4973, 0, 0.2646], ["Te", "2a", 0, 0, 0], ["Te", "4i", 0.3326, 0, 0.6657], ["Se", "4i", 0.334, 0, 0.1679], ["S", "2c", 0, 0, 0.5]], "relaxed_in": "r²SCAN+rVV10", "before_relaxation": {"source": "a calculated one from the Alexandria database", "space_group": "C2/m", "cell": {"a": 19.977, "b": 4.567, "c": 9.177, "beta": 103.6}, "sites": [["Sr", "4i", 0.1603, 0, 0.5897], ["Sr", "4i", 0.1697, 0, 0.0748], ["Sr", "4i", 0.4974, 0, 0.2648], ["Te", "2a", 0, 0, 0], ["Te", "4i", 0.3325, 0, 0.6659], ["Se", "4i", 0.3341, 0, 0.1681], ["S", "2c", 0, 0, 0.5]]}}, "notes_on_the_results": {"notes": ["Through its 3 Te, 2 Se and 1 S, Sr1 shares edges with 12 Sr, and corners with 6 Sr (Sr–S/Se/Te–Sr 178 to 180°). Through its 3 Te and 3 Se, Sr2 shares edges with 12 Sr, and corners with 6 Sr (Sr–Se/Te–Sr 178 to 180°). Through its 3 Te, 1 Se and 2 S, Sr3 shares edges with 12 Sr, and corners with 6 Sr (Sr–S/Se/Te–Sr 179 to 180°).", "The formation energy is relative to fcc Sr (ferromagnetic in r²SCAN+rVV10, unlike the real metal; the moments lower that metal by about 8 meV per Sr atom), trigonal Te, trigonal Se and orthorhombic S₈.", "No moments survive from a start with parallel spins.", "The band gap is indirect, from Γ to the zone-boundary point k = (1, 0, 0). The least direct gap lies at a point near k = (0.44, 0, 0). Here k is in the reciprocal axes of the conventional cell."]}, "run_times": {"relaxation_and_ground_state": ["The learned potential PET-MAD, first guess at the structure, which DFT may not use (12 atoms): 11 s on 4 vCPUs (AMD EPYC).", "r²SCAN+rVV10 single point, 2 runs (12 atoms): 10 s (25 k-points) and 19 s (24 k-points, spin-polarised) on 4 vCPUs (AMD EPYC).", "r²SCAN+rVV10 single point (12 atoms, 96 k-points): 10 s on 16 vCPUs (AMD EPYC).", "r²SCAN+rVV10 relaxation (12 atoms, 24 k-points, 4 steps): 10 s on 16 vCPUs (AMD EPYC).", "r²SCAN+rVV10 single point with band energies, 2 runs (12 atoms, 24 k-points): 11 s (bands at 44 k-points) and 14 s (bands at 74 k-points) on 16 vCPUs (AMD EPYC).", "r²SCAN+rVV10 single point with band energies (12 atoms, 24 k-points, bands at 11 k-points): 16 s on 4 vCPUs (AMD EPYC).", "r²SCAN+rVV10+SOC single point with band energies, 2 runs (12 atoms, 25 k-points): 13 s (bands at 12 k-points) and 24 s (with a search for the band edges over many further k-points) on 16 vCPUs (AMD EPYC).", "Together these used 26 vCPU-minutes."]}}